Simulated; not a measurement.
{"formula": "KTlMoCl6", "space_group": "P-31c", "property": "band gap", "method": {"name": "HSE06, without phonons or spin–orbit coupling", "program": "dft", "known_error": "In our one test on a magnet of a 4d or 5d metal HSE06's gap was about 2 eV wider than the measured one, and in 44 magnetic insulators of 3d metals it missed by 0.7 eV on average."}, "notes": ["Spin–orbit coupling, which is left out, may narrow this gap.", "In our tests on 202 insulators with thallium, it took 0.15 eV off the gap in the median, and up to 1.0.", "HSE06's band edges were sought on its k-mesh, at points where the ground state's bands lie at or near their edges, and where its own levels pointed to a narrower gap. So a place that symmetry doesn't fix is usually taken from those bands, and is only rough.", "An atomic sphere holds only a third to three quarters of a 4d or 5d ion's spin.", "Coordinates of k are in the reciprocal axes of the conventional cell.", "The remaining notes are on the crystal's structure and ground state.", "r²SCAN+U+rVV10 can choose the wrong magnetic order, or give one to a crystal that really has none."], "caution": "The crystal's structure or ground state is in some doubt; see the notes after the results.", "values": {"band_gap_eV": 1.46, "gap_type": "indirect", "valence_top_at": "near k = (0.33, 0.33, 0.17)", "conduction_bottom_at": "Γ", "least_direct_gap_eV": 1.59, "least_direct_gap_at": "near k = (0.33, 0.33, 0.17)", "band_gap_with_spin_orbit_eV": null, "sizes_of_the_largest_moments_within_atomic_spheres_μB": {"Mo": 1.39}}, "structure": {"cell": {"a": 7.46, "c": 11.398}, "sites": [["K", "2c", "1/3", "2/3", 0.25], ["Tl", "2b", 0, 0, 0], ["Mo", "2d", "2/3", "1/3", 0.25], ["Cl", "12i", 0.0696, 0.4049, 0.6283]], "relaxed_in": "r²SCAN+U+rVV10 (U = 2.7 eV on Mo)", "starting_structure": "a calculated one from the Alexandria database"}, "ground_state": {"method": "r²SCAN+U+rVV10", "program": "dft", "energy_above_hull_meV_per_atom": 87, "band_gap_eV": 1.11, "band_gap_with_spin_orbit_eV": 1.08, "magnetic_order": "antiferromagnetic", "kind_of_order_is_decided_in_this_method": false}, "notes_on_the_results": {"notes": ["HSE06 with spin–orbit coupling isn't set up here for magnets. The change that the coupling makes in r²SCAN+U+rVV10 would leave a gap of 1.44 eV, but what it does to this partly filled shell there needn't hold in HSE06.", "The remaining notes are on the crystal's structure and ground state.", "The magnetic order is undecided, since the lowest states are too close to rank with confidence. The spins lie 7.1 Å or more apart and hardly couple, so they would be paramagnetic at all but the lowest temperatures.", "The gap depends on the order: in r²SCAN+U+rVV10 and on the same k-points, another state, with a net moment of 2.0 μB per formula unit, has a gap that is 0.28 eV narrower.", "The gap in r²SCAN+U+rVV10 may be too narrow, but a U on Mo or W can also open a gap in a crystal that is really a metal."]}, "run_times": {"this_property": ["HSE06 single point with band energies (18 atoms, 18 k-points, bands at 4 k-points, spin-polarised): 2.4 min on 16 vCPUs (Intel Xeon).", "HSE06 single point with band energies (18 atoms, 18 k-points, bands at 4 k-points, spin-polarised): 79 s on 32 vCPUs (Intel Xeon).", "PBEsol+U single point, 2 runs (18 atoms, 2×2×2 k-mesh, spin-polarised): 9 to 10 s each on 4 vCPUs (AMD EPYC).", "PBEsol+U search for the lowest filling of the orbitals (18 atoms, 2×2×2 k-mesh, spin-polarised, light settings): 50 s on 4 vCPUs (AMD EPYC).", "Together these used 85 vCPU-minutes."]}}